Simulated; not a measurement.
{"formula": "Y2Ti2O7", "space_group": "Fd-3m", "property": "the optical frequencies, with the atoms that move in each", "method": {"name": "lattice dynamics at Γ, starting from the crystal as relaxed in PBE0", "program": "our DFT code", "run_in": "PBE0", "as_run": ["Our DFT code calculated the vibrations at Γ by perturbation theory in PBE0, for the relaxed crystal. The force constants come from a coarser k-mesh than usual, and are corrected by the change that r²SCAN shows between the two."], "in_general": "The harmonic frequencies at the zone centre of the primitive cell are calculated in the ground state's own method and magnetic order, for a metal or an insulator. They leave out the longitudinal shift, anharmonicity and the rest of the zone, so they can't show that a crystal is stable. Against 15 or more crystals' measurements, r²SCAN's and HSE06's highest frequency was typically 2 or 3% off, more if soft. Our DFT code gives the force constants, or VASP the forces on displaced atoms, from which our own scripts take them. The scripts impose the crystal's symmetry and the acoustic sum rule, and find the modes."}, "notes": ["Our DFT code calculated the vibrations at Γ by perturbation theory in PBE0, for the relaxed crystal. The force constants come from a coarser k-mesh than usual, and are corrected by the change that r²SCAN shows between the two."], "structure": {"origin_choice": 2, "cell": {"a": 10.065}, "sites": [["Y", "16c", 0, 0, 0], ["Ti", "16d", 0.5, 0.5, 0.5], ["O", "8a", 0.125, 0.125, 0.125], ["O", "48f", 0.4208, 0.125, 0.125]], "relaxed_in": "PBE0", "starting_structure": "a measured one from the Crystallography Open Database"}, "values": {"lowest_optical_vibration_at_Γ_in_cm⁻¹": 34, "highest_vibration_at_Γ_without_the_longitudinal_shift_in_cm⁻¹": 803}, "notes_on_the_results": {"notes": ["Optical vibrations at Γ in cm⁻¹, each with the element that has the largest share of its kinetic energy: 34 (×3, 84% Y), 64 (×3, 84% Ti), 77 (×3, 76% Ti), 93 (×2, 93% Y), 128 (×3, 55% Y), 188 (×2, 78% O), 192 (×3, 53% O), 260 (×3, 80% O), 266 (×3, 100% O), 297 (×3, 100% O), 299 (47% O), 309 (×3, 100% O), 327 (×2, 100% O), 369 (×3, 58% Ti), 403 (52% Y), 439 (52% Ti), 449 (×3, 86% O), 450 (×3, 100% O), 496 (×2, 73% Ti), 522 (100% O), 548 (×3, 100% O), 555 (×3, 68% O), 579 (×3, 100% O), 587 (×3, 100% O), 803 (×3, 100% O). In a polar crystal these are the transverse frequencies.", "Each element's frequency in cm⁻¹, if one of its atoms moved in every primitive cell, all in step, with the other atoms held, as a root mean square over sites and directions: Y 188, Ti 303 and O 452. The root mean square of all the frequencies at Γ, with the three acoustic ones as zero, is 391 cm⁻¹."]}, "run_times": {"this_calculation": ["Our DFT code, PBE0 DFPT Γ-point phonons with their ground state (22 atoms, 16 k-points): 6.8 min on 16 vCPUs (Intel Xeon).", "Our DFT code, r²SCAN DFPT Γ-point phonons with their ground state, 2 runs (22 atoms): 85 s (16 k-points) and 3.5 min (4×4×4 k-mesh) on 16 vCPUs (AMD EPYC).", "Together these used 3.1 vCPU-hours."]}}